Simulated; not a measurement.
{"formula": "Pd2TiSn", "space_group": "Fm-3m", "property": "relaxed structure and ground state", "method": {"name": "PBEsol", "program": "dft", "in_general": "The crystal is relaxed with density functional theory in a plane-wave PAW code, using PBEsol, a GGA functional, with spin. DFT starts from a learned potential's guess (PET-MAD or PET-OMat) where that lies near the starting structure, and from the starting structure too where the guess goes far. A few collinear magnetic orders are tried wherever a moment survives, and the relaxation keeps the starting symmetry unless such an order lowers it. All this is at 0 K, for perfectly ordered crystals, without zero-point energy, spin–orbit coupling, a Hubbard U or long-range dispersion forces."}, "values": {"volume_Å3_per_atom": 16.22, "density_g_per_cm3": 9.71, "formation_energy_eV_per_atom": -0.635, "band_gap_eV": 0.0, "magnetic_order": "none"}, "structure": {"cell": {"a": 6.378}, "sites": [["Pd", "8c", 0.25, 0.25, 0.25], ["Ti", "4a", 0, 0, 0], ["Sn", "4b", 0.5, 0.5, 0.5]], "relaxed_in": "PBEsol", "starting_structure": "a calculated one from the Materials Cloud three-dimensional crystals database, as copied in the data set Massive Atomic Diversity", "before_relaxation": {"space_group": "Fm-3m", "cell": {"a": 6.374}, "sites": [["Pd", "8c", 0.25, 0.25, 0.25], ["Ti", "4a", 0, 0, 0], ["Sn", "4b", 0.5, 0.5, 0.5]]}}, "notes_on_the_results": {"notes": ["Relaxed Pd₂TiSn: space group Fm-3m, 4 atoms in the primitive cell, 16.22 Å³ per atom, 9.71 g/cm³", "Neighbours: Pd has 4 Sn at 2.76 Å, 4 Ti at 2.76 Å and 6 Pd at 3.19 Å. Ti has 8 Pd at 2.76 Å and 6 Sn at 3.19 Å. Sn has 8 Pd at 2.76 Å and 6 Ti at 3.19 Å.", "Formation energy: −0.635 eV per atom, from fcc Pd (space group Fm-3m), ω-Ti (space group P6/mmm; PBEsol puts this form 14 meV per atom lower than hcp Ti) and white Sn (space group I4_1/amd; PBEsol puts this form 26 meV per atom lower than grey Sn).", "Magnetism: no moments. No lower state came from starting with parallel or opposed spins.", "Band gap (PBEsol): none, so it is a metal. The density of states at the Fermi level, averaged over about 0.1 eV, is 0.60 per eV per atom."]}, "run_times": {"this_calculation": ["PBEsol single point, 7 runs: from 3 s (4 atoms, 5×5×5 k-mesh, spin-polarised) to 7 s (8 atoms, 256 k-points, spin-polarised, light settings) on 4 vCPUs (AMD EPYC), summing to 30 s.", "PBEsol relaxation, 2 runs (4 atoms): 4 s (8×8×8 k-mesh, 5 steps) and 6 s (15×15×15 k-mesh, 3 steps) on 4 vCPUs (AMD EPYC).", "PBEsol single point with band energies (4 atoms, 9×9×9 k-mesh, bands at 132 k-points): 6 s on 4 vCPUs (AMD EPYC).", "Together these used 3.1 vCPU-minutes."]}}